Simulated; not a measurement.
{"title": "The residual resistivity of Ta (bcc) with Sb on sites of Ta, 12.0 for each 100 of all its sites", "composition, at.%": {"Ta": 88.0, "Sb": 12.0}, "the perfect crystal": "Ta (bcc), Im-3m (229)", "series": ["The residual resistivity of Ta (bcc) with Sb on sites of Ta", "The residual resistivity of Ta (bcc) with defects, about 12 for each 100 of all the crystal's sites", "The residual resistivity of metals with Sb on sites of the host, about 12 for each 100 of all the crystal's sites"], "method": "The Kubo–Greenwood formula, summed by our own script on the levels and velocities of plane-wave PAW DFT in VASP 6.6.1, in r²SCAN, PBEsol and LDA, all on structures that PBEsol relaxed at 400 eV on 2×2×2 k-points. Each method has one self-consistent run on each cell, on 8 other inequivalent k-points, at 400 eV, with a Gaussian smearing of 0.1 eV and the PBE PAW datasets Sb and Ta. The runs have no spin, and no moments were tried. A periodic cell conducts perfectly by itself, so each one's conductivity, as a mean over directions, was summed with an added scattering rate η of 0.1 to 0.5 eV (a Lorentzian's half width), and fitted to 1/(ρ + aη) + cη. The result is the cells' mean ρ, and the extrapolation is our own. The atoms are at rest, so it leaves out phonons, as well as grain boundaries, surfaces, spin–orbit coupling and localisation beyond the cell.", "structures found by": "Three supercells of different shapes each had 200 Ta sites. In each, 24 random Ta atoms were replaced by Sb. Each cell was shaken and relaxed on the learned potential PET-MAD, and PBEsol then relaxed its atoms and its cell. The disorder is frozen in, and wasn't annealed. We didn't calculate whether the crystal would hold so much, or would hold it in this form, so a real film may instead have other defects, clusters or a second phase.", "our tests": "We compared about 680 of our results with about 3 defects for each 100 sites, in PBEsol, with the dilute limit by another method and program, which they needn't match exactly. In hosts with ample carriers, about 530 defects with no spin gave a median of 0.99 times that limit, with four fifths between 0.78 and 1.22 times, and all between 0.3 and 2.5. Another 70 weak scatterers, whose limit is under 5 µΩ·cm, gave 0.8 to 2.3 times, and 34 that were run with spin 0.2 to 1.9. In semimetals and other hosts with few carriers, 46 gave 0.1 to 3.3 times. That leaves out the cases that we call unresolved and ten whose guests lay in another place, and no larger amount was compared. The functionals share these errors, so their spread is no bound on them.", "lab check": "This method narrowly passed its lab check on crystals. r²SCAN (or PBEsol, for three with moments) was off by a factor of 1.32 on average, where our limit for passing is 1.35, against the measured residual resistivities of 21 crystals with 2 to 26% of vacancies or solutes. It gave 0.6 to 1.3 times the measured value, but 3.5 times for one nitride whose perfect crystal is unstable. It put in the right order all ten pairs that differ only in amount, and whose measured values differ by over 20%. None had interstitials or exchanged atoms, and none was of NiAl, TiN, Ru, Mo, Rh or Ir.", "results": {"r²SCAN": {"the residual resistivity, in µΩ·cm": 88.5, "the same from each cell alone, µΩ·cm": [98.3, 90.5, 76.7], "the same from η of 0.2 to 0.6 eV, µΩ·cm": 88.9, "the same for the perfect crystal, which should give zero, µΩ·cm": 0.0, "states at the Fermi level, per eV and atom": 0.87, "the perfect crystal's states there": 1.2}, "PBEsol": {"the residual resistivity, in µΩ·cm": 83.6, "the same from each cell alone, µΩ·cm": [91.8, 85.3, 73.7], "the same from η of 0.2 to 0.6 eV, µΩ·cm": 83.9, "the same for the perfect crystal, which should give zero, µΩ·cm": 0.0, "states at the Fermi level, per eV and atom": 0.93, "the perfect crystal's states there": 1.3}, "LDA": {"the residual resistivity, in µΩ·cm": 82.0, "the same from each cell alone, µΩ·cm": [89.4, 83.9, 72.7], "the same from η of 0.2 to 0.6 eV, µΩ·cm": 82.2, "the same for the perfect crystal, which should give zero, µΩ·cm": 0.0, "states at the Fermi level, per eV and atom": 0.93, "the perfect crystal's states there": 1.3}}, "the methods' range, as % of their mean": 8, "the resistivity over the number of defects for each 100 of all the sites, µΩ·cm": {"r²SCAN": 7.4, "PBEsol": 7.0, "LDA": 6.8}, "each element's rough share of the states at the Fermi level within the atoms' spheres, in r²SCAN, %": {"Ta": 98, "Sb": 2}, "the relaxed cells, in PBEsol": {"density, g/cm³": 16.1, "the perfect crystal's density, g/cm³": 17.1, "swelling over the perfect crystal with as many sites, % by volume (unsure by 0.5 points or more)": 2.4, "the largest principal strain of any cell against the perfect crystal, at equal volumes, % (unsure by up to 2 points)": 0.3, "rms move of the atoms from their sites, Å": 0.11, "shortest and typical distance from an atom of the first element to the nearest of the second, Å": {"Sb–Sb": [2.97, 3.35], "Sb–Ta": [2.74, 2.82], "Ta–Ta": [2.69, 2.79]}}, "the first cell": {"vectors, Å": [[-3.297, -6.573, -13.233], [3.297, -13.157, 6.621], [-14.805, -1.643, 4.954]], "atoms, Å": [["Sb", -1.61, -14.94, -8.33], ["Sb", -13.14, -13.1, -6.51], ["Sb", -13.13, -19.76, 0.18], ["Sb", -9.79, -16.42, -3.14], ["Sb", -14.64, -14.67, -1.7], ["Sb", -9.87, -9.83, -6.64], ["Sb", -1.83, -8.33, -8.34], ["Sb", -0.02, -13.14, -3.31], ["Sb", -6.55, -16.48, 3.3], ["Sb", -0.02, -13.15, 0.14], ["Sb", -14.9, -7.96, -1.73], ["Sb", -13.12, -10.01, -0.11], ["Sb", -3.26, -6.62, -3.45], ["Sb", -3.3, -13.17, 3.34], ["Sb", -13.28, -9.78, 3.34], ["Sb", -11.35, -11.61, 5.08], ["Sb", -3.28, -6.61, 0.08], ["Sb", -6.58, -13.29, 6.58], ["Sb", -10.06, -6.53, 3.15], ["Sb", -6.46, -6.56, 3.27], ["Sb", -1.67, -1.61, -1.67], ["Sb", -9.78, -13.17, 9.82], ["Sb", -6.59, -9.68, 6.46], ["Sb", -1.78, -8.23, 4.95], ["Ta", -9.91, -19.73, -3.31], ["Ta", -8.25, -18.11, -4.98], ["Ta", -6.65, -16.49, -6.54], ["Ta", -6.6, -19.73, -3.29], ["Ta", -5.02, -18.08, -4.94], ["Ta", -3.28, -16.46, -6.58], ["Ta", -1.67, -18.05, -4.97], ["Ta", -14.8, -14.83, -4.95], ["Ta", -14.77, -18.2, -1.64], ["Ta", -13.11, -16.52, -3.33], ["Ta", -11.47, -14.81, -4.87], ["Ta", -9.89, -13.16, -6.65], ["Ta", -8.12, -11.49, -8.25], ["Ta", -6.58, -9.82, -9.93], ["Ta", -4.97, -8.22, -11.58], ["Ta", -11.54, -18.11, -1.6], ["Ta", -8.19, -14.72, -4.95], ["Ta", -6.61, -13.09, -6.56], ["Ta", -4.97, -11.53, -8.28], ["Ta", -3.38, -9.93, -10.0], ["Ta", -8.19, -18.19, -1.58], ["Ta", -6.59, -16.43, -3.3], ["Ta", -4.95, -14.8, -4.95], ["Ta", -3.34, -13.15, -6.61], ["Ta", -1.71, -11.52, -8.31], ["Ta", -4.96, -18.11, -1.66], ["Ta", -3.34, -16.45, -3.33], ["Ta", -1.67, -14.81, -5.04], ["Ta", -0.08, -16.31, -3.3], ["Ta", -16.48, -9.82, -6.57], ["Ta", -14.78, -8.28, -8.25], ["Ta", -14.8, -11.46, -4.91], ["Ta", -13.15, -9.9, -6.58], ["Ta", -11.59, -8.21, -8.33], ["Ta", -13.1, -13.1, -3.38], ["Ta", -11.45, -11.46, -4.87], ["Ta", -8.2, -8.16, -8.33], ["Ta", -6.58, -6.53, -9.95], ["Ta", -13.12, -16.47, -0.03], ["Ta", -11.55, -14.75, -1.6], ["Ta", -9.82, -13.17, -3.29], ["Ta", -8.21, -11.52, -4.92], ["Ta", -6.57, -9.85, -6.61], ["Ta", -4.96, -8.22, -8.25], ["Ta", -3.44, -6.57, -9.91], ["Ta", -11.44, -18.01, 1.67], ["Ta", -9.86, -16.42, 0.01], ["Ta", -8.12, -14.73, -1.55], ["Ta", -6.54, -13.14, -3.27], ["Ta", -4.95, -11.52, -4.93], ["Ta", -3.34, -9.94, -6.58], ["Ta", -8.25, -18.13, 1.57], ["Ta", -6.58, -16.47, -0.03], ["Ta", -4.92, -14.79, -1.65], ["Ta", -3.27, -13.17, -3.34], ["Ta", -1.68, -11.52, -4.99], ["Ta", -3.33, -16.45, -0.02], ["Ta", -1.71, -14.8, -1.62], ["Ta", -0.01, -16.4, 0.0], ["Ta", -14.71, -8.29, -4.9], ["Ta", -13.19, -6.6, -6.61], ["Ta", -14.81, -11.66, -1.71], ["Ta", -13.11, -9.87, -3.23], ["Ta", -11.56, -8.19, -4.9], ["Ta", -9.87, -6.63, -6.62], ["Ta", -13.05, -13.08, 0.06], ["Ta", -11.41, -11.55, -1.75], ["Ta", -9.82, -9.83, -3.27], ["Ta", -8.17, -8.15, -4.91], ["Ta", -6.58, -6.58, -6.65], ["Ta", -4.96, -4.88, -8.27], ["Ta", -13.15, -16.42, 3.32], ["Ta", -11.5, -14.78, 1.67], ["Ta", -9.85, -13.15, 0.0], ["Ta", -8.2, -11.51, -1.65], ["Ta", -6.58, -9.88, -3.32], ["Ta", -4.99, -8.27, -5.03], ["Ta", -3.31, -6.52, -6.63], ["Ta", -9.88, -16.45, 3.29], ["Ta", -8.22, -14.8, 1.6], ["Ta", -6.56, -13.12, 0.02], ["Ta", -4.91, -11.49, -1.66], ["Ta", -3.28, -9.84, -3.34], ["Ta", -1.55, -8.31, -5.08], ["Ta", -4.92, -14.81, 1.55], ["Ta", -3.27, -13.15, 0.01], ["Ta", -1.71, -11.47, -1.63], ["Ta", -0.03, -9.91, -3.32], ["Ta", -1.7, -14.92, 1.69], ["Ta", 1.66, -14.86, 1.71], ["Ta", -16.55, -6.42, -3.42], ["Ta", -13.11, -6.51, -3.34], ["Ta", -11.4, -8.17, -1.66], ["Ta", -9.86, -6.56, -3.32], ["Ta", -8.19, -5.01, -5.02], ["Ta", -13.1, -13.17, 3.31], ["Ta", -11.46, -11.51, 1.69], ["Ta", -9.84, -9.89, 0.01], ["Ta", -8.2, -8.2, -1.64], ["Ta", -6.55, -6.59, -3.31], ["Ta", -5.01, -4.88, -5.01], ["Ta", -11.5, -14.78, 4.99], ["Ta", -9.84, -13.2, 3.27], ["Ta", -8.22, -11.5, 1.67], ["Ta", -6.6, -9.88, -0.02], ["Ta", -4.95, -8.26, -1.67], ["Ta", -1.69, -4.79, -4.97], ["Ta", -9.91, -16.44, 6.59], ["Ta", -8.31, -14.83, 4.92], ["Ta", -6.55, -13.2, 3.33], ["Ta", -4.99, -11.49, 1.64], ["Ta", -3.29, -9.86, -0.01], ["Ta", -1.61, -8.3, -1.68], ["Ta", -4.84, -14.91, 5.01], ["Ta", -1.7, -11.42, 1.67], ["Ta", -0.03, -9.92, 0.03], ["Ta", -1.63, -14.86, 5.01], ["Ta", -0.08, -13.11, 3.29], ["Ta", 1.67, -11.5, 1.75], ["Ta", -14.82, -4.89, -1.67], ["Ta", -14.86, -8.14, 1.61], ["Ta", -13.14, -6.54, 0.01], ["Ta", -11.54, -4.98, -1.61], ["Ta", -11.59, -8.3, 1.55], ["Ta", -9.87, -6.58, 0.01], ["Ta", -8.16, -5.0, -1.6], ["Ta", -6.61, -3.32, -3.32], ["Ta", -9.87, -9.83, 3.28], ["Ta", -8.22, -8.25, 1.62], ["Ta", -6.54, -6.59, 0.03], ["Ta", -4.96, -4.94, -1.66], ["Ta", -3.36, -3.31, -3.31], ["Ta", -11.51, -14.8, 8.19], ["Ta", -9.72, -13.21, 6.7], ["Ta", -8.22, -11.52, 4.9], ["Ta", -6.59, -9.86, 3.33], ["Ta", -4.95, -8.38, 1.64], ["Ta", -1.61, -4.95, -1.66], ["Ta", -8.17, -14.96, 8.3], ["Ta", -4.94, -11.49, 4.97], ["Ta", -3.34, -9.91, 3.28], ["Ta", -1.6, -8.29, 1.7], ["Ta", -0.04, -6.52, 0.07], ["Ta", -3.3, -13.16, 6.62], ["Ta", -1.63, -11.47, 5.03], ["Ta", -0.02, -9.94, 3.28], ["Ta", -0.03, -13.1, 6.66], ["Ta", 1.65, -11.53, 4.94], ["Ta", -14.78, -4.95, 1.65], ["Ta", -13.17, -6.58, 3.3], ["Ta", -11.61, -4.81, 1.56], ["Ta", -9.87, -3.3, -0.04], ["Ta", -13.17, -9.86, 6.59], ["Ta", -11.52, -8.19, 5.02], ["Ta", -8.21, -4.88, 1.59], ["Ta", -6.56, -3.29, 0.0], ["Ta", -11.41, -11.51, 8.17], ["Ta", -9.8, -9.77, 6.63], ["Ta", -8.36, -8.13, 4.81], ["Ta", -4.94, -4.8, 1.63], ["Ta", -3.3, -3.31, 0.02], ["Ta", -8.11, -11.38, 8.2], ["Ta", -4.79, -8.19, 4.93], ["Ta", -3.34, -6.53, 3.21], ["Ta", -1.64, -4.89, 1.67], ["Ta", 0.04, -3.28, 0.03], ["Ta", 0.02, -6.57, 3.31], ["Ta", -13.21, -3.24, 3.33], ["Ta", -13.14, -6.58, 6.63], ["Ta", -11.6, -4.85, 5.01], ["Ta", -9.88, -3.33, 3.31], ["Ta", -8.2, -1.71, 1.72], ["Ta", -8.28, -4.96, 4.88], ["Ta", -6.57, -3.3, 3.34], ["Ta", -4.96, -1.63, 1.67], ["Ta", -0.02, -19.69, -6.55]]}, "run_times": ["relaxations with the learned potential PET-MAD, and not DFT, 4 runs (200 atoms): 25 to 104 s each on 4 vCPUs (AMD EPYC).", "PBEsol relaxation, in VASP, 5 runs (200 atoms): 259 to 3,154 s each on 32 vCPUs (AMD EPYC).", "r²SCAN single point with optical matrix elements, in VASP, 6 runs (200 atoms): 3,457 to 4,161 s each on 32 vCPUs (AMD EPYC, Intel Xeon).", "PBEsol single point with optical matrix elements, in VASP, 6 runs (200 atoms): 925 to 2,453 s each on 32 vCPUs (AMD EPYC, Intel Xeon).", "LDA single point with optical matrix elements, in VASP, 6 runs (200 atoms): 1,363 to 2,616 s each on 32 vCPUs (AMD EPYC, Intel Xeon)."]}